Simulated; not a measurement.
{"formula": "CsInTe2", "space_group": "C2/c", "property": "relaxed structure and ground state", "method": {"name": "optB86b-vdW", "program": "VASP 6.6.1", "in_general": "The crystal is relaxed with density functional theory in VASP, a plane-wave PAW code, using optB86b-vdW, a nonlocal van der Waals functional, with spin. DFT starts from a learned potential's guess (PET-MAD or PET-OMat) where that lies near the starting structure, and from the starting structure too where the guess goes far. A few collinear magnetic orders are tried wherever a moment survives, and the relaxation keeps the starting symmetry unless such an order lowers it. All this is at 0 K, for perfectly ordered crystals, without zero-point energy, spin–orbit coupling or a Hubbard U. VASP gives the energies, forces and stresses, and our own optimiser moves the atoms and the cell, with the stress corrected for the finite cutoff.", "caveats": ["Spin–orbit coupling, which is left out, may narrow this gap. In our tests on 257 tellurides, pooled over methods from PBE and r²SCAN to hybrids and G₀W₀, it took 0.2 eV off the gap in the median, and up to 0.6."]}, "structure": {"cell": {"a": 12.375, "b": 12.376, "c": 18.221, "beta": 99.69}, "sites": [["Cs", "8f", 0.0338, 0.1861, 0.3985], ["Cs", "8f", 0.2168, 0.4354, 0.1137], ["In", "8f", 0.1028, 0.1869, 0.6642], ["In", "8f", 0.1469, 0.4375, 0.8324], ["Te", "4e", 0, 0.4171, 0.25], ["Te", "4e", 0, 0.9568, 0.25], ["Te", "8f", 0.0489, 0.3126, 0.9317], ["Te", "8f", 0.2035, 0.0591, 0.5663], ["Te", "8f", 0.2308, 0.1877, 0.2526]], "relaxed_in": "optB86b-vdW", "starting_structure": "a measured one from the Crystallography Open Database", "before_relaxation": {"space_group": "C2/c", "cell": {"a": 12.355, "b": 12.362, "c": 18.105, "beta": 99.89}, "sites": [["Cs", "8f", 0.0361, 0.1874, 0.3966], ["Cs", "8f", 0.2154, 0.4372, 0.1108], ["In", "8f", 0.1031, 0.1877, 0.6654], ["In", "8f", 0.1458, 0.4369, 0.8336], ["Te", "4e", 0, 0.4222, 0.25], ["Te", "4e", 0, 0.9527, 0.25], ["Te", "8f", 0.0461, 0.3127, 0.9304], ["Te", "8f", 0.2049, 0.0614, 0.5698], ["Te", "8f", 0.235, 0.1878, 0.2507]]}}, "values": {"volume_Å3_per_atom": 42.98, "density_g_per_cm3": 4.86, "formation_energy_eV_per_atom": -0.739, "band_gap_eV": 1.38, "least_direct_gap_eV": 1.38, "magnetic_order": "none"}, "measured": ["Measured at an unlisted temperature: a = 12.355 Å, b = 12.362 Å, c = 18.105 Å and β = 99.89° (Lin et al., Inorganic Chemistry, 2013; COD 4336326). The relaxed volume is 1.0% larger. In the measured cell, the relaxed fractional coordinates put every atom within 0.07 Å of its measured place."], "notes_on_the_results": {"notes": ["Relaxed CsInTe₂: space group C2/c, 32 atoms in the primitive cell, 42.98 Å³ per atom, 4.86 g/cm³", "Neighbours: Cs1 has 8 Te at 3.75 to 4.50 Å and 2 Cs at 4.35 and 4.41 Å. Cs2 has 8 Te at 3.90 to 4.51 Å, 2 Cs at 4.35 and 4.41 Å and 2 In at 4.50 and 4.54 Å. In1 and In2 have 4 Te at 2.81 to 2.82 Å [InTe₄ tetrahedron, angles 100 to 115°]. Te1, Te2 and Te5 have 2 In at 2.81 Å (100 to 101° apart) and 4 Cs at 3.89 to 3.96 Å. Te3 has 2 In at 2.81 Å (103° apart) and 4 Cs (2 at 3.76 to 3.91 and 2 at 4.40 to 4.51 Å). Te4 has 2 In at 2.82 Å (101° apart) and 4 Cs at 3.75 to 4.50 Å.", "Formation energy: −0.739 eV per atom, from bcc Cs (space group Im-3m), tetragonal In (space group I4/mmm) and trigonal Te (space group P3_121).", "Magnetism: no moments survive from a start with parallel spins.", "Band gap (optB86b-vdW): 1.38 eV, direct, at Γ. Spin–orbit coupling, which is left out, may narrow this gap. In our tests on 257 tellurides, pooled over methods from PBE and r²SCAN to hybrids and G₀W₀, it took 0.2 eV off the gap in the median, and up to 0.6."]}, "run_times": {"this_calculation": ["The learned potential PET-MAD, first guess at the structure, which DFT may not use (32 atoms): 13 s on 4 vCPUs (AMD EPYC).", "VASP, optB86b-vdW single point (32 atoms, 4 k-points, spin-polarised, light settings): 4.3 min on 32 vCPUs (AMD EPYC).", "The learned potential PET-OMat, finite-difference Hessian to precondition DFT's relaxation, 2 runs (32 atoms): 10 to 12 s each on 4 vCPUs (Intel Xeon).", "VASP, optB86b-vdW relaxation, 2 runs (32 atoms): 11 min (4 k-points, 4 steps) and 17 min (18 k-points, 3 steps) on 32 vCPUs (AMD EPYC).", "VASP, optB86b-vdW single point with band energies (32 atoms, 9 k-points, bands at 85 k-points): 58 min on 32 vCPUs (AMD EPYC).", "Together these used 48 vCPU-hours."]}}